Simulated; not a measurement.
{"series": "Guests making the same hops into vacancies of amorphous Ni₅₅W₄₅, in which only the guest changes", "guest": "La", "host": "amorphous Ni₅₅W₄₅", "what": "One La atom on a site of Ni or W, hopping into a vacancy of that site's element beside it. A real glass needn't diffuse by vacancies, which can close up, above all when it's warm.", "method": "Plane-wave PAW DFT in our DFT code, in neutral cells at the host's own lattice, with a Gaussian smearing of 0.1 eV and no vibrational terms. r²SCAN relaxed the atoms to about 0.025 eV/Å, and ran climbing-image elastic bands to 0.06, at the one k-point (¼, ¼, ¼) and without the program's default test that a top has only one unstable direction. Its energies are single points with a search for lower electronic states, on a shifted 2×2×2 mesh, with a smooth cutoff centred on 510 eV, and are extrapolated to no smearing. PBEsol and RPBE have the same structures, scaled to the host's volume in that functional, with no relaxation or search of their own, so a very low barrier can come out negative. They start from r²SCAN's state, or for a foreign guest from V to Ni afresh, with a moment on it.", "search": "The learned potential PET-MAD-S 1.6 tried 24 random vacancies, each with up to three of its nearest like atoms. 18 stayed open at both ends of a hop with a barrier, and each took its easiest such hop. r²SCAN ran 12 of them for the host's own atom, and these are among those that it confirmed. So they aren't a fair sample of all its sites, and probably favour that atom over a guest. A guest starts from that atom's band. The potential also relaxed three bowed paths for it, and r²SCAN ran the lowest that went another way, if that was about as low. Other neighbours' hops, and the vacancy's way back round the guest, weren't tried.", "definitions": "The substitution energy is that of exchanging a host atom for the guest, with both elements as reservoirs. It and the binding count from any lower state to which the host relaxed once its atom was put back (host_settled_by_eV). A vacancy's formation energy is against its own element too. The binding is positive where the guest makes the vacancy cheaper to form. The barrier is the path's top over its start. The activation over the host's own atom is the guest's barrier, less that atom's on the same hop and less the binding. An element's reference is its crystal, relaxed in each functional: double hexagonal close-packed La; face-centred cubic Ni (μB an atom: 0.7 in r²SCAN, 0.6 in PBEsol, 0.7 in RPBE); body-centred cubic W. A rate is (kT/h) exp(−barrier/kT), with that prefactor assumed, for a guest that is already at the start. It ignores the hop back, and so is no rate of diffusion. Neighbours lie within 0.45 Å of the sum of the two covalent radii. Charges and volumes are Bader's, and are null where the program warned of unstable basins at or beside the guest, and for Be, whose charges proved erratic. Moments are Hirshfeld's, and in a host that is otherwise no magnet a small one on the cell alone may be an artefact. atoms_near lists those within 3.6 Å of the guest, by their x, y and z from it in Å. band is at the one k-point, and gives each image's distance of the guest from its start in Å, and its energy in eV. Of the other bands, an unfinished one was usually stopped as too high, so its top is no saddle, and one to no well ends under 0.05 eV below its top. band's_warnings are the program's own codes. estimated_change_at_a_relaxed_volume_eV comes from the pressures and the bulk modulus, and isn't included in any value.", "lab_check": "This missed its check. In 14 cases in glasses of metals alone, changes between guests in the main method's mean activation over the host's own atom were set against those in measured activation energies of diffusion (Hahn et al., 1987; Dörner and Mehrer, 1991; Sharma et al., 1994; Faupel et al., 2003). They were off by a mean of 0.28 eV, or 99% of their measured size, and 3 of the 6 over 0.3 eV had the right sign. No barrier, binding, substitution energy or vacancy's energy was checked by itself.", "known_errors": "Sites differ, and one guest's barriers in one host scatter by a median 60% of their mean. A missed path leaves a barrier too high. Twice as many bowed paths from another seed moved 48 barriers by a mean of 0.000 eV (0.0% of their mean size). Going from the one k-point to the mesh moved 1309 barriers of voids and vacancies by a mean of 0.05 eV (5% of their mean size), and a 3×3×3 mesh then moved 16 voids' barriers by a mean of 0.02 eV (1% of their mean size). VASP's r²SCAN, on the same structures, differed from 23 barriers by a mean of 0.005 eV (0.5% of their mean size). The test of a top's order left 13 voids' barriers unchanged, 12 of them in metallic glasses. Three more, in trial cells of nitrides, gave no comparison, as the repeat found a lower start. No larger cell was tried.", "the_host": {"cells": "3 periodic cells with no surface, chosen from four or five for a low energy and no strong Bragg peak, though so small a cell can be partly ordered or demixed. Learned potentials quenched them from the melt (NEP89, under 1 GPa, at about 2 and 30 K/ps; PET-MAD-S 1.6 at about 60 K/ps). The learned PET-MAD-S 1.6 annealed each briefly and kept whichever of 520 or more local disturbances, swaps of unlike atoms among them, lowered it, and r²SCAN relaxed it to about zero stress. Such a glass can still settle further, and a deposited film can be more porous, less pure or crystalline.", "atoms_in_a_cell": {"Ni": 55, "W": 45}, "in_r²SCAN_without_spin": {"density_g_cm3": 14.75, "one_cell's_rough_bulk_modulus_GPa": 280, "states_at_the_Fermi_level_per_eV_and_atom": 0.85, "mean_Bader_charges_e": {"Ni": -0.38, "W": 0.46}}}, "over_the_hops": {"on_Ni_sites": {"substitution_energy_eV": {"count": 3, "mean": {"r²SCAN": 3.05, "PBEsol": 2.87, "RPBE": 2.82}, "r²SCAN's_range": [2.29, 3.66], "r²SCAN's_standard_error": 0.4, "methods'_agreement_beyond_0.05_eV": {"on_each_member's_sign": {"agree": 3, "disagree": 0}, "on_each_pair's_order": {"agree": 3, "disagree": 0}}}, "binding_to_the_vacancy_eV": null, "barrier_eV": null, "activation_over_the_host's_own_atom_eV": null}, "on_W_sites": {"substitution_energy_eV": {"count": 1, "mean": {"r²SCAN": 1.5, "PBEsol": 1.29, "RPBE": 1.29}, "methods'_agreement_beyond_0.05_eV": {"on_each_member's_sign": {"agree": 1, "disagree": 0}}}, "binding_to_the_vacancy_eV": null, "barrier_eV": null, "activation_over_the_host's_own_atom_eV": null}}, "hops": [{"hop": 1, "cell": 2, "between_sites_of": "Ni", "no_barrier": "From both sites the guest relaxed to within 1 Å of one place, so it makes no hop between them.", "no_binding": "The guest's places with and without the vacancy are 1.2 Å apart, so the difference between two sites might count as binding.", "doubts": ["At the start, the guest lies over 1 Å from its place in the hop of the host's own atom."], "substitution_energy_eV": {"r²SCAN": 3.19, "PBEsol": 3.08, "RPBE": 3.02}, "barrier_of_the_host's_own_atom_eV": {"r²SCAN": 0.3, "PBEsol": 0.24, "RPBE": 0.23}, "vacancy's_formation_energy_with_no_guest_eV": {"r²SCAN": 2.0, "PBEsol": 2.16, "RPBE": 1.98}, "in_r²SCAN": {"with_no_vacancy": {"distance_from_the_site_Å": 0.8, "neighbours": {"Ni": {"count": 6, "shortest_Å": 2.43, "mean_Å": 2.84}, "W": {"count": 10, "shortest_Å": 2.8, "mean_Å": 3.21}}, "charge_e": 0.93, "volume_Å³": 17.6, "moment_μB": 0.0}, "at_the_start": {"neighbours": {"Ni": {"count": 7, "shortest_Å": 2.56, "mean_Å": 3.02}, "W": {"count": 13, "shortest_Å": 2.91, "mean_Å": 3.43}}, "charge_e": 1.15, "volume_Å³": 18.3, "moment_μB": 0.0, "atoms_near": "Ni 1.20 -2.07 -0.91; Ni -2.40 -0.20 -0.96; W 2.36 1.50 0.82; Ni 0.20 2.09 2.05; W -1.92 2.25 0.63; W -1.29 -2.57 -0.94; W 2.39 -1.38 1.34; W 0.53 2.98 -0.60; Ni 1.43 -0.59 -2.69; Ni -1.89 -1.93 1.80; Ni -1.68 0.76 2.81; Ni 2.39 1.57 -1.79; W 0.00 -0.93 3.25; W -0.98 -0.85 -3.14; W 0.43 -3.22 1.51"}}}, {"hop": 2, "cell": 2, "between_sites_of": "W", "no_barrier": "From both sites the guest relaxed to within 1 Å of one place, so it makes no hop between them.", "no_binding": "The guest's places with and without the vacancy are 1.0 Å apart, so the difference between two sites might count as binding.", "substitution_energy_eV": {"r²SCAN": 1.5, "PBEsol": 1.29, "RPBE": 1.29}, "barrier_of_the_host's_own_atom_eV": {"r²SCAN": 0.96, "PBEsol": 0.93, "RPBE": 0.91}, "vacancy's_formation_energy_with_no_guest_eV": {"r²SCAN": 1.84, "PBEsol": 1.93, "RPBE": 1.64}, "in_r²SCAN": {"with_no_vacancy": {"distance_from_the_site_Å": 0.4, "neighbours": {"Ni": {"count": 7, "shortest_Å": 2.63, "mean_Å": 2.97}, "W": {"count": 11, "shortest_Å": 2.72, "mean_Å": 3.33}}, "charge_e": 1.03, "volume_Å³": 18.0, "moment_μB": 0.0}, "at_the_start": {"neighbours": {"Ni": {"count": 10, "shortest_Å": 2.61, "mean_Å": 3.24}, "W": {"count": 10, "shortest_Å": 3.08, "mean_Å": 3.52}}, "charge_e": 1.26, "volume_Å³": 19.7, "moment_μB": 0.0, "atoms_near": "Ni 1.33 2.23 0.20; Ni 1.13 1.05 -2.22; Ni -1.29 0.26 -2.54; Ni -1.19 -2.61 -0.02; W -2.94 -0.78 -0.50; W -2.12 -0.90 2.10; W 3.12 0.30 0.37; W 0.47 0.52 3.14; W 0.69 -2.60 -1.91; Ni 2.03 -1.78 2.00; Ni 2.75 -0.98 -1.80; W -0.59 2.75 -2.09; Ni -2.91 1.59 -1.23"}}}, {"hop": 3, "cell": 3, "between_sites_of": "Ni", "no_barrier": "From both sites the guest relaxed to within 1 Å of one place, so it makes no hop between them.", "no_binding": "The guest's places with and without the vacancy are 1.1 Å apart, so the difference between two sites might count as binding.", "doubts": ["Some of these results are doubtful; see the notes after them."], "substitution_energy_eV": {"r²SCAN": 2.29, "PBEsol": 2.07, "RPBE": 2.03}, "barrier_of_the_host's_own_atom_eV": {"r²SCAN": 1.86, "PBEsol": 1.93, "RPBE": 1.76}, "vacancy's_formation_energy_with_no_guest_eV": {"r²SCAN": 0.44, "PBEsol": 0.55, "RPBE": 0.38}, "host_settled_by_eV": {"r²SCAN": 0.02}, "in_r²SCAN": {"with_no_vacancy": {"distance_from_the_site_Å": 0.5, "neighbours": {"Ni": {"count": 9, "shortest_Å": 2.39, "mean_Å": 2.81}, "W": {"count": 7, "shortest_Å": 2.86, "mean_Å": 3.21}}, "charge_e": 0.97, "volume_Å³": 17.0, "moment_μB": 0.0}, "at_the_start": {"neighbours": {"Ni": {"count": 9, "shortest_Å": 2.54, "mean_Å": 3.06}, "W": {"count": 9, "shortest_Å": 2.7, "mean_Å": 3.24}}, "charge_e": 0.94, "volume_Å³": 18.0, "moment_μB": 0.0, "atoms_near": "Ni 1.91 0.43 -1.61; Ni 0.58 -1.62 -2.06; W 1.10 1.82 1.68; W -0.07 -2.79 0.26; W -1.23 -1.28 2.33; Ni -0.34 0.60 -2.86; Ni -1.12 2.75 0.45; W 0.19 2.60 -1.58; Ni -1.18 1.33 2.49; Ni -2.48 0.69 -1.68; Ni 2.54 -1.87 0.16; W -2.98 0.79 0.97; W -2.87 -1.51 -0.11; Ni 0.78 -0.01 3.28"}}, "notes_on_the_results": {"doubts": ["At the start, a host atom lies over 1 Å from its place in the hop of the host's own atom."]}}, {"hop": 4, "cell": 3, "between_sites_of": "Ni", "no_barrier": "From both sites the guest relaxed to within 1 Å of one place, so it makes no hop between them.", "no_binding": "The guest's places with and without the vacancy are 1.8 Å apart, so the difference between two sites might count as binding.", "doubts": ["At the start, the guest lies over 1 Å from its place in the hop of the host's own atom."], "substitution_energy_eV": {"r²SCAN": 3.66, "PBEsol": 3.47, "RPBE": 3.42}, "barrier_of_the_host's_own_atom_eV": {"r²SCAN": 0.22, "PBEsol": 0.19, "RPBE": 0.18}, "vacancy's_formation_energy_with_no_guest_eV": {"r²SCAN": 1.72, "PBEsol": 1.87, "RPBE": 1.65}, "host_settled_by_eV": {"r²SCAN": 0.02}, "in_r²SCAN": {"with_no_vacancy": {"distance_from_the_site_Å": 0.3, "neighbours": {"Ni": {"count": 10, "shortest_Å": 2.38, "mean_Å": 2.95}, "W": {"count": 6, "shortest_Å": 2.65, "mean_Å": 3.02}}, "charge_e": 0.69, "volume_Å³": 16.8, "moment_μB": 0.0}, "at_the_start": {"neighbours": {"Ni": {"count": 7, "shortest_Å": 2.43, "mean_Å": 3.02}, "W": {"count": 11, "shortest_Å": 2.59, "mean_Å": 3.35}}, "charge_e": 0.88, "volume_Å³": 18.4, "moment_μB": 0.0, "atoms_near": "Ni -1.01 2.17 -0.41; W -0.59 -0.75 2.41; Ni 0.05 -2.24 -1.62; Ni 0.66 -2.59 0.74; W -1.25 0.03 -2.55; W 1.58 1.34 2.20; W 2.02 2.09 -0.95; Ni -2.96 0.78 -0.44; Ni 2.15 -1.26 1.93; W 2.63 -1.73 -0.73; W 1.54 -0.54 -2.82; Ni -2.99 -0.88 1.50; Ni 3.35 0.40 0.77; W -1.63 -3.04 0.38"}}}], "run_times": ["r²SCAN relaxations and elastic bands in our DFT code, for a hop into a vacancy, 4 runs (99 atoms): 25 to 39 s each on one H200.", "searches for lower electronic states, and single points in r²SCAN, PBEsol and RPBE, in our DFT code, 6 runs (99 to 100 atoms): 46 to 142 s each on one H200.", "a search for paths on the learned potential PET-MAD-S 1.6, 4 runs (99 atoms): 56 to 83 s each on 4 vCPUs (AMD EPYC).", "r²SCAN relaxations and elastic bands in our DFT code, for a hop into a vacancy, 4 runs (99 atoms): 16 to 23 s each on one H100.", "searches for lower electronic states, and single points in r²SCAN, PBEsol and RPBE, in our DFT code, 11 runs (99 to 100 atoms): 43 to 52 s each on one H100.", "r²SCAN relaxations in our DFT code, of a guest on the host's site, 4 runs (100 atoms): 184 to 443 s each on 8 vCPUs (AMD EPYC 9755).", "r²SCAN relaxation of an element's crystal in our DFT code, 3 runs (1 to 4 atoms): 7 to 338 s each on 8 vCPUs (AMD EPYC).", "PBEsol relaxation of an element's crystal in our DFT code, 3 runs (1 to 4 atoms): 7 to 19 s each on 8 vCPUs (AMD EPYC).", "RPBE relaxation of an element's crystal in our DFT code, 3 runs (1 to 4 atoms): 8 to 20 s each on 8 vCPUs (AMD EPYC)."]}